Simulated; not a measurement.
{"defect": "a vacancy of O", "passivant": "H and F", "place": "0.0 Å into the amorphous HfO₂ from interface 1, amorphous In₂O₃ under amorphous HfO₂", "stack": "amorphous HfO₂ on amorphous In₂O₃", "series": ["the passivants of one O vacancy (at O113, a vacancy of O) in a stack of amorphous HfO₂ on amorphous In₂O₃, by the passivant"], "model": "The clean cell has 250 atoms and is 11.0 × 11.0 Å in the plane. It repeats 14 Å of amorphous In₂O₃ and 12 Å of amorphous HfO₂, with no vacuum. The periodic stack has 14 Å of amorphous In₂O₃ and 12 Å of amorphous HfO₂, with two abrupt interfaces and no hydrogen. Both glasses were melted and quenched together, with walls to keep their cations from mixing, on the learned potential NEP89, and then annealed on the learned potential PET-MAD, while a restraint kept the layers from polarising along the normal. This one was chosen from 8 that r²SCAN relaxed, by their energies, gaps, built-in fields and odd coordinations. r²SCAN aged it by keeping whichever of 420 local disturbances lowered it without ordering the glass further, and relaxed its atoms and its period at a fixed area. It is one model of many possible local structures.", "method": "Plane-wave PAW DFT in our DFT code, with waves that fade out about a cutoff of 510 eV and end at 561, the one k-point (¼, ¼, ¼) and 0.01 eV of Gaussian smearing. The meta-GGA r²SCAN and the screened hybrid HSE06 each relaxed all the atoms, at a fixed lattice. The learned potential PET-MAD, which knows no charge, relaxed 40 starts of the bare defect and 103 with the passivant, and proposed their forms. Rough neutral single points, and then the relaxed states' orbitals, suggested which charges could be stable with the Fermi level between about -0.3 and 3.6 eV on HSE06's scale below. No charge past ±4 was tried, nor past ±2 in a cell that differs from the clean one only by an O atom or an added H. r²SCAN relaxed the likeliest forms, and any that were built by rule, with the charge +2 or 0 when bare and +2 or 0 with the passivant. In each charge that the bare defect or the passivated one held, it also relaxed any new form among the lowest two that another learned potential found from those forms and 32 or more distortions. For the bare and the passivated defect that search had two rounds, whose starts and forms are counted together, repeats included. The second had more and other distortions, and handed up to twice as many forms to r²SCAN. HSE06 relaxed the lowest of them, and further starts. Each charge's lowest state was then solved again with a free spin and a search for lower electronic states. A charge counts only if it stays at the defect, and its periodic images are removed by this study's own solution of Komsa and Pasquarello's model for layered dielectrics. The single points are only of the charges that HSE06 holds. So small a cell can't show a shallow level. A layer's band edges are calculated apart, in the same functional on a k-mesh, and lined up by the potential at its inner atoms. They are the bulk material's, and lack a thin layer's confinement, though a monolayer's are those of the lone sheet. A crystal's have r²SCAN's shift from spin–orbit coupling, which nothing else has, and a glass's lie in the tails of its bands. No energy has vibrations or temperature.", "known_errors": "Against 10 measured activation energies of H₂'s reaction with dangling bonds and of the H's loss, with zero-point terms, HSE06 was 0.35 eV off on average (16% of their size). That missed our marks, but beat predicting no change between like cases. The others' mean misses were: HISS 0.36 eV (17%), r²SCAN 0.39 eV (18%). At the Si and Ge of a channel, its barriers counted from H₂ in the gas were on average 0.33 eV too low (21%), and its energies to free an H atom 0.48 eV too high (18%). Some of the measured barriers count from H₂ dissolved in the oxide, which could move that first error by 0.1 eV (6%) either way. Those are all in Si, SiGe, SiC or SiO₂, and no other material's, passivant's or step's energy was checked. r²SCAN's anharmonic X–H stretches were on average 2.6% from 12 measured ones, some of them on free surfaces. That failed our check, as it did no better between like cases than predicting no change. Against 10 measured levels of dangling bonds at Si and SiC under SiO₂, HSE06 was 0.58 eV off on average (28% of the gap). That failed our check, as it did no better between like cases than predicting no change. On Si its +1/0 levels were on average 0.31 eV too low (28%), and its 0/−1 levels 0.13 eV too high (12%). On SiC those of a C adatom over a second-layer C, which may not be the measured centre, were 2.01 eV too high (62%). Against 46 measured levels of main-group defects in bulk crystals, placed in the middle of such stacks' channels, HSE06 gave a value for 43, and was 0.13 eV off on average (7% of the gap). That missed our marks, but beat predicting no change between like cases. Against 24 measured levels of transition metals placed likewise, HSE06 was 0.18 eV off on average (13% of the gap). That passed our check. Against 9 measured levels in insulators, which are less surely assigned, HSE06 gave a value for 7, and was 0.54 eV off on average (8% of the insulator's calculated gap), mostly too low. That missed our marks, but beat predicting no change between like cases. Against 36 measured valence offsets at insulators, HSE06 was 0.73 eV off on average (36% of their size), mostly too low. That missed our marks, but beat predicting no change between like cases. HSE06's isotropic hyperfine couplings were a median of 22% from 9 measured ones. That missed our marks, but beat predicting no change between like cases. A 4×4 k-mesh moved r²SCAN's formation energies of seven defects by up to 0.03 eV (about 1%) in a stack on Si that is 12 Å wide, and a Si vacancy's by 0.18 eV (about 5%) in one of 11 Å. The search for forms had one round unless the method says two, and it can miss a lower one, above all in a glass. After one round, a harder search put some charge over 0.1 eV lower in r²SCAN in 18 of 70 random defects, by 0.55 eV on average (19% of those formation energies) and up to 1.3. After two, a third round did so in 8 of 50 others, by 0.47 eV on average (23% of those formation energies) and up to 1.0. A state with fewer than two unpaired electrons had our DFT code's light search for lower electronic states, and its standard one lowered none of 180 such states. In 139 defects, VASP's r²SCAN levels on the same structures differed by 0.02 eV on average (0.8% of the first layer's HSE06 gap). In 73 cases drawn at random, a wider search from another seed found a passivated form over 0.1 eV lower in r²SCAN for 21, by up to 3.44 eV (74% of its binding energy). In 69 cases, VASP's r²SCAN binding energy on the same structures differed by 0.03 eV on average (0.5%).", "notes": ["Bare: No vacancy was annealed. An ionic glass can close up around an ionised one, so charge +2 may reach lower forms, which would raise its levels. In two bulk cells of amorphous IGZO, anneals gained 0.5 to 0.9 eV, though much of that may have been the glass's own ageing.", "Bare: None of the other charges that were tried gave HSE06 a deep level in that range. This cell can't show a shallow level.", "Bare: The defect may have further levels in its own layer's wider gap, since a charge whose orbital lies in the bands of amorphous In₂O₃ can't be kept on it here.", "With the passivant: Other charges were tried only in r²SCAN, which gave none that HSE06 took up. This cell can't show a shallow level."], "conventions": "Edges, levels and orbitals count from each functional's own valence edge of amorphous In₂O₃, where that layer comes nearest to the bare defect. A built-in field makes that edge vary with depth, which moves any energy that changes the charge. A binding energy is what it takes to remove the passivant, and a reaction energy is negative where passivation gives energy off. An energy at an edge or at mid-gap has the Fermi level there in amorphous In₂O₃, and each defect in its lowest held charge. Atoms keep their numbers in the clean stack, added ones follow those, and z runs across the layers. Each near atom is at its periodic image nearest the defect, so a bond may cross the cell's edge. An IAO charge is an atom's charge in our DFT code's intrinsic atomic orbitals.", "band_edges_eV": {"HSE06": {"amorphous In₂O₃": {"valence": 0.0, "conduction": 2.04}, "amorphous HfO₂": {"valence": -0.3, "conduction": 5.26}}, "HISS": {"amorphous In₂O₃": {"valence": 0.0, "conduction": 2.96}, "amorphous HfO₂": {"valence": -0.32, "conduction": 6.04}}, "TASK": {"amorphous In₂O₃": {"valence": 0.0, "conduction": 2.02}, "amorphous HfO₂": {"valence": -0.3, "conduction": 5.02}}, "r²SCAN": {"amorphous In₂O₃": {"valence": 0.0, "conduction": 1.12}, "amorphous HfO₂": {"valence": -0.3, "conduction": 4.15}}}, "binding_energy_eV": {"against a free H atom and a free F atom": {"with both in charge +2": {"HSE06": 8.61, "HISS": 8.92, "r²SCAN": 8.89}, "at the valence edge": {"HSE06": 8.61, "HISS": 8.92, "r²SCAN": 8.89}, "at mid-gap": {"HSE06": 8.61, "HISS": 8.92, "r²SCAN": 8.89}, "at the conduction edge": {"HSE06": 8.61, "HISS": 8.92, "r²SCAN": 8.89}}}, "reaction_energy_at_mid-gap_eV": {"exchanging atoms with H₂ molecules and F₂ molecules": {"HSE06": -5.57, "HISS": -6.01, "r²SCAN": -5.7}, "from HF": {"HSE06": -2.67, "HISS": -2.97, "r²SCAN": -2.89}}, "effect on the gap of amorphous In₂O₃": {"bare, it has the charge +2 across the gap, as a fixed charge or an ionised donor; with the passivant, it has the charge +2 across the gap, as a fixed charge or an ionised donor": ["HSE06", "HISS", "r²SCAN"]}, "lowest_held_charges_as_the_Fermi_level_rises_through_that_gap": {"bare": {"HSE06": ["+2"], "HISS": ["+2"], "TASK": ["+2"], "r²SCAN": ["+2"]}, "passivated": {"HSE06": ["+2"], "HISS": ["+2"], "r²SCAN": ["+2"]}}, "charge_transition_levels_eV": {"bare": "No deep level was found.", "passivated": "No deep level was found."}, "agreement_of_the_functionals": {"spread_of_the_binding_energy_at_mid-gap": "0.31 eV, or 4% of HSE06's binding energy", "all_give_the_reaction_with_the_elements_one_sign": true, "all_give_one_effect_on_the_gap": true}, "bare_at_mid-gap_in_HSE06": [{"charge": "+2", "net_spin_moment_mu_B": 0, "atoms": [{"atom": "Hf156", "bonds_angstrom": {"O235": 1.922, "O126": 2.054, "O203": 2.06, "O55": 2.062, "O243": 2.064}, "iao_charge": 1.52, "iao_charge_in_the_clean_stack": 1.53}, {"atom": "Hf139", "bonds_angstrom": {"O197": 2.011, "O107": 2.041, "O243": 2.085, "O224": 2.11, "O237": 2.112, "O250": 2.603}, "iao_charge": 1.62, "iao_charge_in_the_clean_stack": 1.65}, {"atom": "In21", "bonds_angstrom": {"O220": 2.068, "O104": 2.074, "O225": 2.087, "O130": 2.14, "O89": 2.177}, "iao_charge": 1.2, "iao_charge_in_the_clean_stack": 1.2}, {"atom": "Hf142", "bonds_angstrom": {"O89": 1.994, "O116": 2.03, "O245": 2.095, "O55": 2.145, "O250": 2.145, "O231": 2.214}, "iao_charge": 1.54, "iao_charge_in_the_clean_stack": 1.6}, {"atom": "In2", "bonds_angstrom": {"O54": 2.101, "O67": 2.116, "O223": 2.131, "O73": 2.256, "O216": 2.326, "O122": 2.351}, "iao_charge": 1.26, "iao_charge_in_the_clean_stack": 1.25}, {"atom": "O79", "bonds_angstrom": {"In8": 2.098, "In48": 2.108, "In4": 2.143}, "bond_angles_degrees": [100.9, 104.1, 128.0], "iao_charge": -0.82, "iao_charge_in_the_clean_stack": -0.79}, {"atom": "In8", "bonds_angstrom": {"O57": 2.088, "O79": 2.098, "O112": 2.227, "O64": 2.355, "O96": 2.373, "O115": 2.393}, "iao_charge": 1.24, "iao_charge_in_the_clean_stack": 1.21}, {"atom": "O239", "bonds_angstrom": {"In11": 2.055, "In44": 2.135, "In5": 2.144}, "bond_angles_degrees": [95.6, 117.2, 122.5], "iao_charge": -0.84, "iao_charge_in_the_clean_stack": -0.82}], "distances_across_the_defect_angstrom": {"Hf156–Hf142": 3.42, "Hf156–Hf139": 3.92, "In21–Hf142": 3.94, "Hf156–In21": 4.05, "Hf139–Hf142": 4.11, "Hf139–In21": 4.28}, "new_bonds_angstrom": {"In2–O216": 2.33, "In8–O64": 2.36, "In13–O174": 2.42, "In17–O57": 2.35, "In38–O126": 2.24, "In38–O225": 2.36, "Hf139–O250": 2.6}, "broken_bonds_angstrom": {"In2–O79": 3.05, "In8–O239": 2.99, "In17–O126": 2.84, "In46–O225": 3.38}, "largest_move_of_a_host_atom_angstrom": {"within 5 Å": 0.64, "beyond": 0.65}, "included_correction_for_periodic_images_eV": 0.14}], "passivated_in_HSE06": [{"charge": "+2", "net_spin_moment_mu_B": 0, "atoms": [{"atom": "H251", "bonds_angstrom": {"O202": 0.967}, "iao_charge": 0.39}, {"atom": "F252", "bonds_angstrom": {"Hf139": 2.215, "Hf156": 2.29, "In21": 2.376}, "bond_angles_degrees": [106.9, 118.0, 131.4], "iao_charge": -0.5}, {"atom": "Hf156", "bonds_angstrom": {"O235": 1.949, "O55": 2.047, "O203": 2.052, "O243": 2.102, "O126": 2.119, "F252": 2.29}, "iao_charge": 1.55, "iao_charge_in_the_clean_stack": 1.53}, {"atom": "Hf139", "bonds_angstrom": {"O197": 2.017, "O237": 2.077, "O224": 2.09, "O107": 2.093, "O243": 2.162, "F252": 2.215}, "iao_charge": 1.67, "iao_charge_in_the_clean_stack": 1.65}, {"atom": "In21", "bonds_angstrom": {"O225": 2.084, "O104": 2.107, "O220": 2.112, "O130": 2.12, "O89": 2.258, "F252": 2.376}, "iao_charge": 1.23, "iao_charge_in_the_clean_stack": 1.2}, {"atom": "Hf142", "bonds_angstrom": {"O89": 1.997, "O116": 2.044, "O250": 2.104, "O55": 2.149, "O245": 2.161, "O231": 2.203}, "iao_charge": 1.55, "iao_charge_in_the_clean_stack": 1.6}, {"atom": "In2", "bonds_angstrom": {"O54": 2.102, "O67": 2.124, "O223": 2.139, "O73": 2.255, "O216": 2.328, "O122": 2.331}, "iao_charge": 1.26, "iao_charge_in_the_clean_stack": 1.25}, {"atom": "O79", "bonds_angstrom": {"In8": 2.092, "In48": 2.113, "In4": 2.147}, "bond_angles_degrees": [99.3, 103.9, 129.5], "iao_charge": -0.81, "iao_charge_in_the_clean_stack": -0.79}], "distances_across_the_defect_angstrom": {"Hf156–Hf142": 3.46, "Hf156–Hf139": 3.62, "In21–Hf142": 3.79, "Hf156–In21": 4.0, "Hf139–Hf142": 4.17, "Hf139–In21": 4.19}, "new_bonds_angstrom": {"In2–O216": 2.33, "In8–O64": 2.3, "In17–O57": 2.44, "In21–F252": 2.38, "In38–O225": 2.37, "Hf139–F252": 2.22, "Hf156–F252": 2.29, "O202–H251": 0.97}, "broken_bonds_angstrom": {"In2–O79": 3.03, "In8–O115": 2.54, "In8–O239": 3.13, "In46–O225": 3.37}, "largest_move_of_a_host_atom_angstrom": {"within 5 Å": 0.66, "beyond": 0.68}, "included_correction_for_periodic_images_eV": 0.12, "near_atoms_angstrom": {"O89": [-0.18, -0.88, -0.62], "Hf142": [0.81, -0.53, 1.08], "F252": [-0.89, 1.57, 0.18], "In21": [-1.01, 0.68, -2.02], "O250": [1.94, 1.21, 0.72], "O55": [-1.03, -0.78, 2.16], "O130": [1.04, 1.2, -2.18], "O116": [2.5, -1.43, 0.36], "Hf156": [-2.33, 0.75, 1.76], "O245": [1.08, 0.58, 2.92], "O126": [-3.06, -0.9, 0.64], "O225": [-2.77, -0.43, -1.87], "H251": [1.62, -2.94, -0.53], "O231": [1.25, -2.17, 2.49], "Hf139": [-0.17, 3.53, 0.94], "O243": [-1.32, 2.46, 2.42], "O191": [-1.01, -3.6, 0.79], "O104": [-0.65, -0.42, -3.77], "O220": [-1.15, 2.72, -2.58], "O107": [1.13, 3.93, -0.65], "O202": [2.02, -3.43, -1.27], "O203": [-3.92, 1.66, 0.82], "O197": [1.57, 3.7, 1.94], "In18": [3.76, -2.03, -1.38], "Hf153": [3.3, -2.6, 1.88], "O235": [-3.0, 0.32, 3.54], "O237": [-1.53, 4.49, -0.3], "In5": [0.77, -3.89, -2.93], "O68": [2.19, -4.42, 1.27], "O60": [4.55, -3.2, 0.22], "O224": [-0.79, 5.06, 2.21], "In24": [2.55, 5.46, -0.63], "In8": [4.32, -0.61, -4.4], "O79": [5.12, -1.52, -6.1], "O223": [1.96, -2.21, -7.6], "In4": [-4.39, -3.06, -6.26], "In48": [-4.95, 0.16, -6.98], "O73": [1.6, 0.41, -8.44], "In2": [3.4, -0.94, -8.53], "O67": [4.47, 0.85, -8.14], "O122": [-5.32, -1.22, -8.9], "O54": [3.5, -2.68, -9.72], "O216": [3.47, -0.02, -10.66]}}], "hydrogen's_vibrations_in_r²SCAN": {"charge": "+2", "stretches_with_only_that_bond's_atoms_moving_per_cm": [{"bond": "O202–H251", "length_angstrom": 0.97, "with_H": {"harmonic": 3664, "anharmonic_fundamental": 3476}, "with_D": {"harmonic": 2668, "anharmonic_fundamental": 2567}}]}, "higher_forms_with_the_passivant": {"charge +2": {"r²SCAN": [{"eV_higher": 0.3, "net_spin_moment_mu_B": 0, "new_bonds_angstrom": {"In2–O216": 2.33, "In8–O64": 2.34, "In13–O174": 2.39, "In17–O57": 2.38, "In21–F252": 2.35, "In38–O225": 2.33, "In48–O122": 2.42, "O89–H251": 1.0, "Hf139–O250": 2.54, "Hf142–F252": 2.37, "Hf156–F252": 2.21}, "broken_bonds_angstrom": {"In2–O79": 2.99, "In8–O239": 3.01, "In17–O126": 2.82, "In21–O89": 2.97, "In46–O225": 3.47}}, {"eV_higher": 0.47, "net_spin_moment_mu_B": 0, "new_bonds_angstrom": {"In2–O216": 2.36, "In8–O64": 2.38, "In17–O57": 2.35, "In38–O225": 2.4, "In48–O122": 2.43, "Hf139–O250": 2.64, "Hf139–F252": 2.21, "Hf156–F252": 2.23, "O243–H251": 0.98}, "broken_bonds_angstrom": {"In2–O79": 2.95, "In8–O239": 2.97, "In17–O126": 2.84, "In46–O225": 3.38}}]}}, "charges_tried_and_not_held_with_the_passivant": {"r²SCAN": {"0": "an electron lay in the stack's own empty states, wholly or in part"}}, "binding_energy_in_a_second_code_eV": {"about": "r²SCAN single points on the same structures, against a free H atom and a free F atom, with both cells in charge +2 and no correction for their images.", "VASP 6.6.1": 8.93, "our DFT code": 8.88}, "run_times": ["r²SCAN relaxation in our DFT code, 19 runs (249 to 251 atoms): 114 to 656 s each on 16 vCPUs (AMD EPYC, AMD EPYC 9755, AMD EPYC 9R45, Intel Xeon, Intel Xeon 6975P-C, Intel Xeon Platinum 8488C).", "search of the defect's forms with the learned potential PET-MAD, 4 runs (249 to 251 atoms): 243 to 718 s each on 16 vCPUs (AMD EPYC, Intel Xeon).", "r²SCAN single point with a search for lower states in our DFT code, 3 runs (249 to 251 atoms): 163 to 529 s each on 32 vCPUs (AMD EPYC, AMD EPYC 9755, Intel Xeon).", "r²SCAN rough single points on the proposed forms in our DFT code, 10 runs (249 to 251 atoms): 85 to 370 s each on 16 vCPUs (AMD EPYC, Intel Xeon).", "relaxations with a learned potential, and not DFT, 4 runs (249 to 251 atoms): 8 to 13 s each on one shared H100.", "HSE06 relaxation in our DFT code, 3 runs (249 to 250 atoms): 19 to 41 s each on one H200.", "HSE06 single point with a search for lower states in our DFT code, 2 runs (249 to 250 atoms): 55 s each on one H200.", "HISS single point with a search for lower states in our DFT code, 2 runs (249 to 250 atoms): 71 to 83 s each on one H200.", "TASK single point with a search for lower states in our DFT code, 2 runs (249 to 250 atoms): 154 to 264 s each on 32 vCPUs (AMD EPYC, Intel Xeon).", "HSE06 relaxation in our DFT code (251 atoms): 30 s on one H100.", "HSE06 single point with a search for lower states in our DFT code (251 atoms): 65 s on one H100.", "HISS single point with a search for lower states in our DFT code (251 atoms): 90 s on one H100.", "r²SCAN relaxation in our DFT code (250 atoms): 17 s on one H100.", "r²SCAN displacements of hydrogen in our DFT code (251 atoms): 626 s on 16 vCPUs (AMD EPYC)."]}